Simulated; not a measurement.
{"formula": "Sr2Ta2O7", "space_group": "Cmcm", "property": "Bader charges", "method": {"name": "r²SCAN, with Bader's analysis of the density", "program": "our DFT code", "known_error": "In our tests on over 100 crystals, our DFT code's and VASP's mean charges of an element differed by 0.01 e in the median, and by about 0.3 e at most, in perchlorates, where our DFT code's match a calculation with all the electrons."}, "notes": ["Sites are numbered by element in the order of the structure's list, and are given only where an element's atoms differ by 0.05 e or more.", "A Bader charge is not an oxidation state: in a salt it's usually smaller, and in an alloy it also counts how the atoms share the space.", "Our own script averages the atoms' charges, and gives any maximum of the density on a bond between two like atoms of a non-metal or metalloid to those atoms.", "The values leave out spin–orbit coupling.", "The remaining notes are on the crystal's structure and ground state.", "In a wide-gap oxide of Ti, V, Nb, Ta, Mo or W, the gap in r²SCAN is typically 0 to 15% below the measured edge of absorption, by our tests."], "values": {"mean_charges_e": {"Sr": 1.66, "Ta": 3.0, "O": -1.33}, "charges_of_unlike_sites_e": {"O1": -1.39, "O2": -1.34, "O3": -1.33, "O4": -1.32, "O5": -1.31}, "mean_basin_volumes_Å3": {"Sr": 16.7, "Ta": 9.1, "O": 14.6}}, "structure": {"cell": {"a": 3.958, "b": 27.316, "c": 5.702}, "sites": [["Sr", "4c", 0, 0.2865, 0.25], ["Sr", "4c", 0, 0.5533, 0.25], ["Ta", "4c", 0, 0.1597, 0.25], ["Ta", "4c", 0, 0.945, 0.25], ["O", "4a", 0, 0, 0], ["O", "4c", 0, 0.453, 0.25], ["O", "4c", 0, 0.6493, 0.25], ["O", "8f", 0, 0.0992, 0.008], ["O", "8f", 0, 0.2063, 0.0119]], "relaxed_in": "r²SCAN", "starting_structure": "a calculated one from the Materials Project"}, "ground_state": {"method": "r²SCAN", "program": "our DFT code", "energy_above_hull_meV_per_atom": 0, "magnetic_order": "none"}, "run_times": {"this_property": ["Our DFT code, r²SCAN single point with Bader charges (22 atoms, 160 k-points): 15 s on 16 vCPUs (Intel Xeon)."]}}